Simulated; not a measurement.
{"formula": "Mg2Ni3Cu", "space_group": "R-3m", "property": "optical response and colour of a metal", "method": {"name": "r²SCAN", "program": "dft", "known_error": "In our tests on 21 metals, its reflectance near 633 nm missed the measured one by 4 percentage points in the median, but by 19 to 28 in copper, TiN and AuAl₂, and in an earlier test by 38 in VN."}, "notes": ["The spectrum is that of independent particles, without local fields or spin–orbit coupling. The free electrons' damping isn't calculated, but taken as 0.1 eV. The transitions between bands are smeared by 0.1 eV, and their lifetimes, which would smooth peaks and dips, are left out.", "A reflectance is a flat surface's at normal incidence, and the colour is that of its mirror reflection in daylight. They and ε are means over polarisations. The film is free-standing and has that mean ε, and the sunlight is AM1.5G. The sphere is far smaller than the wavelength, and a value for a range is a mean over photon energy.", "The lowest plasmon is taken as the first energy at which ε₁ rises through zero with an ε₂ under 2, or under 5 if that zero is sharp. The strongest peak of energy loss can lie far higher. Over 8 eV ε₁ often grazes zero, so the plasmon can be many eV wide, and another zero could have counted. Its energy hasn't been tested against measurement."], "structure": {"cell": {"a": 4.803, "c": 11.794}, "sites": [["Mg", "6c", 0, 0, 0.3763], ["Ni", "9d", 0.5, 0, 0.5], ["Cu", "3a", 0, 0, 0]], "relaxed_in": "r²SCAN", "starting_structure": "a calculated one from the Alexandria database"}, "values": {"unscreened_plasma_energy_of_free_electrons_eV": 4.82, "least_unscreened_plasma_energy_over_polarisations_eV": 4.64, "polarisation_of_plasmon_and_onset": "none, as they are those of the mean ε", "lowest_plasmon_eV": 11.05, "interband_onset_eV": null, "reflectance_percent": {"450 nm": 47, "550 nm": 63, "633 nm": 64, "650 nm": 65}, "permittivity_at_633_nm": {"ε1": -9.5, "ε2": 16}, "interband_ε2": {"0.5 eV": 74, "0.75 eV": 45, "1 eV": 32, "1.25 eV": 28, "1.5 eV": 23, "2 eV": 16, "3 eV": 10, "5 eV": 5.1}, "plasmonic_quality_−ε1/ε2_at_633_nm": 0.58, "colour_CIELAB": {"L*": 83, "a*": -2, "b*": 13, "C*": 13}, "sunlight_absorbed_by_an_opaque_piece_percent": 34, "daylight_through_a_10_nm_film_percent": 30, "width_of_hyperbolic_range_eV": 0.0, "absorption_of_a_small_sphere_in_water_um2_per_um3": {"400 to 700 nm": 22, "700 to 1350 nm": 4.7}, "mean_interband_ε2_from_800_to_2500_nm": 37}, "ground_state": {"method": "r²SCAN", "program": "dft", "energy_above_hull_meV_per_atom": 19, "magnetic_order": "none"}, "notes_on_the_results": {"notes": ["The free electrons' plasma energy is 4.82 eV (4.9 across c and 4.6 along c). With the transitions between bands, the lowest plasmon lies at 11.05 eV, where the mean ε₁ rises through zero and ε₂, with the free electrons' part, is 1.4.", "Up to 8 eV, the mean ε₂ of the transitions between bands has a local peak of 10 at 4.3 eV. It is already over 1 at 0.3 eV, the lowest energy that is looked at, so no onset is given. A clear window, in which it stays under 1 just above the plasmon, is looked for only where the plasmon lies under 5 eV.", "At 633 nm, depending on the polarisation, it reflects 63% across c and 66% along c, a contrast of 3 points.", "Between 0.5 and 5 eV, a small sphere of it in water absorbs with its most prominent peak at 4.00 eV, where its cross-section for each volume is 54 μm² per μm³ and ε is −2.6 + 7.2i for the polarisation that absorbs most. By 5 eV that cross-section has risen further, to 105. The sphere's plasmon needs ε₁ near −3.5 and a small ε₂."]}, "run_times": {"this_property": ["r²SCAN single point with independent-particle optics (6 atoms, 9×9×9 k-mesh, 89 bands, k·p interpolation between the k-points): 79 s on 4 vCPUs (AMD EPYC)."]}}